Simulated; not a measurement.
{"title": "Dissociative adsorption, on bare Rh(111): H₂ dissociates at a bond to H", "sort": "dissociative adsorption", "process": "Steps of this sort occur in chemical vapour and atomic layer deposition. These molecules and this surface are one of many combinations that were calculated for comparison, and need not be a working process.", "equation": "H₂ → H* + H*", "notation": "A star marks what is bound to the surface.", "surface": "bare Rh(111)", "molecules": ["H₂, hydrogen"], "series": [{"series": "on several surfaces: H₂ dissociates at a bond to H", "what_changes": "the surface", "here": "bare Rh(111)"}, {"series": "on bare Rh(111): HY dissociates at a bond to H", "what_changes": "the molecule HY", "here": "H₂"}], "method": {"slab": "The slab was cut from the bulk crystal, with 4 atomic layers. The lowest 2 are held at the bulk's places. The cell has r²SCAN+rVV10's own lattice constants. For this record DFT relaxed all but the 32 held atoms of the slab's 64 (Rh₆₄), in a periodic cell of 10.71 by 10.71 Å at 120° (0.99 nm²) that is 22.5 Å high.", "dft": "Plane-wave PAW DFT in our DFT code, with a cutoff of 510 eV (around which the plane waves fade out), a 3×3 mesh of k-points centred on Γ, Gaussian smearing of 0.2 eV and a dipole correction. Each gas is one molecule in a box, at the same cutoff. Structures were converged on r²SCAN+rVV10's own forces, to 0.03 eV/Å unless a doubt says otherwise, by our optimiser, in which a learned potential only chooses the next point. Each energy is then a single point with a search for lower electronic states, magnetic ones included. That search keeps the metal's magnetic order. The values in rev-vdW-DF2 and RPBE are such single points on r²SCAN+rVV10's structures, and not those methods' own minima or saddles. RPBE has no dispersion term, so can put a state that dispersion binds, as it does a large adsorbed molecule, far too high. The values on a finer k-mesh are single points on the same structures.", "search": "Paths were searched with the potential PET-MAD (PET-MAD-S 1.6, learned from r²SCAN without spin), with D3(BJ) added. From 2 choices of reacting atoms it relaxed 198 poses with the bonds half made, tried to climb from 10 of them to saddles, and drove the bonds from 20 other starts, and found 21 paths, repeats included. The choices were of these sorts: over one Rh atom; with the molecule's H brought to a Rh atom bonded to nine Rh, and its H to a Rh atom bonded to nine Rh. A second learned potential made 137 further searches for saddles and relaxed 200 poses of the adsorbed gas. 5 of the lowest paths were then tried in DFT. The record gives one that runs downhill from the gas if there is one, and otherwise the lowest, preferring those without side reactions. Each saddle has a negative curvature in DFT, and was followed down on both sides. A lower path, or another reaction altogether, may exist. Any barrier between the gas and the path's start wasn't searched for in DFT.", "zero_point_terms": "They are harmonic, from the vibrations of 4 atoms at and around the reacting bonds, with all the others held. Each is for r²SCAN+rVV10's own states, and needn't suit a method whose value is between others."}, "known_errors": ["This sort of step missed our check against measurements. Against 10 barriers from the gas to the dissociation of H₂, CH₄ and NH₃ on elemental metals, derived from experiments, r²SCAN+rVV10 was off by 0.34 eV on average (55% of their mean size), and too low in 9. Of 24 differences over 0.3 eV between those cases, r²SCAN+rVV10 had the right sign in 24, and was off by 0.26 eV (35%) on average. Most of the references are for a rigid face, where ours relaxes. That of H₂ on Ru is on the way in from the gas, where ours is a later saddle. No precursor was checked.", "In 97 random steps of this kind, searched with one potential, a second search with twice the tries found a path more than 0.1 eV lower, or one with no barrier, in 16, where barriers averaged 0.9 eV. Three slower ones hadn't ended, and neither search can find a mechanism that wasn't among its routes.", "On our structures, mostly of non-metals, VASP's single points repeated 133 of r²SCAN+rVV10's barriers to 0.008 eV on average (1% of their mean size), and 159 reaction energies to 0.012 eV (1%). A finer k-mesh moved such values by under 0.01 eV on average (under 1%), and by 0.17 eV at most.", "Energies are electronic ones, extrapolated to no smearing, with no zero-point, thermal or entropy terms and no spin–orbit coupling. They hold for this slab and coverage, and the slab's size wasn't varied for this case."], "doubts": ["Some of these results are doubtful; see the notes after them."], "reacting_bonds": {"site_and_mechanism": "with the molecule's H brought to a Rh atom bonded to nine Rh, and its H to a Rh atom bonded to nine Rh", "bonds_to_break": ["H66–H65"], "pairs_that_the_search_drew_together": ["H66–Rh55", "H65–Rh56"]}, "outcome": "One saddle was found on the path.", "values": [{"quantity": "barrier", "definition": "The energy of the saddle less that of the path's start.", "eV": {"r²SCAN+rVV10": 0.01, "rev-vdW-DF2": 0.02, "RPBE": 0.02, "r²SCAN+rVV10 on a finer k-mesh": 0.01}, "agreement": "The slab's 2 methods with dispersion span 0.01 eV.", "zero_point_term_to_add_eV": {"r²SCAN+rVV10": -0.05}}, {"quantity": "saddle's energy from the gas", "definition": "The energy of the saddle less that of the reactants apart. It's negative where the saddle lies below the gas's level.", "eV": {"r²SCAN+rVV10": -0.63, "rev-vdW-DF2": -0.44, "RPBE": -0.19, "r²SCAN+rVV10 on a finer k-mesh": -0.63}, "agreement": "The slab's 2 methods with dispersion agree on the sign, and span 0.19 eV, or 30% of r²SCAN+rVV10's value. RPBE, without dispersion, has the same sign as r²SCAN+rVV10.", "zero_point_term_to_add_eV": {"r²SCAN+rVV10": 0.02}}, {"quantity": "reverse barrier", "definition": "The energy of the saddle less that of the path's end.", "eV": {"r²SCAN+rVV10": 0.6, "rev-vdW-DF2": 0.57, "RPBE": 0.51, "r²SCAN+rVV10 on a finer k-mesh": 0.61}, "agreement": "The slab's 2 methods with dispersion span 0.03 eV, or 5% of r²SCAN+rVV10's value.", "zero_point_term_to_add_eV": {"r²SCAN+rVV10": -0.04}}, {"quantity": "adsorption energy", "definition": "The energy of the path's start less that of the reactants apart. It's negative where the gas binds, before it reacts. Only places near the reacting sites were searched.", "eV": {"r²SCAN+rVV10": -0.64, "rev-vdW-DF2": -0.45, "RPBE": -0.21, "r²SCAN+rVV10 on a finer k-mesh": -0.63}, "agreement": "The slab's 2 methods with dispersion agree on the sign, and span 0.19 eV, or 30% of r²SCAN+rVV10's value. RPBE, without dispersion, has the same sign as r²SCAN+rVV10.", "zero_point_term_to_add_eV": {"r²SCAN+rVV10": 0.07}}, {"quantity": "reaction energy", "definition": "The energy of the path's end less that of the reactants apart. It's negative where the step releases energy. The product is the minimum in which this path ends, and may not be the lowest.", "eV": {"r²SCAN+rVV10": -1.24, "rev-vdW-DF2": -1.01, "RPBE": -0.69, "r²SCAN+rVV10 on a finer k-mesh": -1.23}, "agreement": "The slab's 2 methods with dispersion agree on the sign, and span 0.23 eV, or 19% of r²SCAN+rVV10's value. RPBE, without dispersion, has the same sign as r²SCAN+rVV10.", "zero_point_term_to_add_eV": {"r²SCAN+rVV10": 0.05}}], "rate_constants": {"about": "log₁₀ of rates in s⁻¹ over one saddle at one site, by harmonic transition-state theory. Each takes its method's energies, and r²SCAN+rVV10's quantum vibrations of the atoms that the zero-point terms cover, with those under 50 cm⁻¹ raised to that. The spread is that of the methods with dispersion. It isn't the whole error, since tunnelling, other paths, anharmonic motion and the other atoms' entropy are left out. None is given where a barrier is too low for the theory, or from a molecule that the method binds by under 3kT. They haven't been checked against measurements, and aren't rates of growth or etching.", "tables": [{"of": "Backwards from the path's end over the saddle.", "rates": [{"celsius": 100, "log10_per_second": {"r²SCAN+rVV10": 6.1, "rev-vdW-DF2": 6.6, "RPBE": 7.4}, "spread_in_decades": 0.5}, {"celsius": 200, "log10_per_second": {"r²SCAN+rVV10": 7.9, "rev-vdW-DF2": 8.3, "RPBE": 8.9}, "spread_in_decades": 0.4}, {"celsius": 300, "log10_per_second": {"r²SCAN+rVV10": 9.1, "rev-vdW-DF2": 9.4, "RPBE": 10.0}, "spread_in_decades": 0.3}, {"celsius": 400, "log10_per_second": {"r²SCAN+rVV10": 10.0, "rev-vdW-DF2": 10.2, "RPBE": 10.7}, "spread_in_decades": 0.2}]}]}, "notes": ["A separate search over sites and conformers found no product of this equation alone that lies more than 0.05 eV below this path's.", "In the potential, 4 of the 21 paths that were found reached the product with no saddle.", "In rev-vdW-DF2 the atoms' moments differ much from r²SCAN+rVV10's in the surface before the step, the path's start, the saddle and the path's end.", "In RPBE the atoms' moments differ much from r²SCAN+rVV10's in the surface before the step, the path's start, the saddle and the path's end."], "states": {"about": "All of these are r²SCAN+rVV10's, unless a key names another method. An atom's number is its place in the cell, and a bonded neighbour is any atom within about 1.3 times the sum of the covalent radii, which at a saddle can be a mere contact. Energies count from the surface before the step, with any arriving gas far away. An imaginary wavenumber is from DFT's curvature along a direction that the optimiser's model gave, so its size is a lower limit. Stiff vibrations are the harmonic ones above 1300 cm⁻¹, of the atoms around the reacting bonds alone. Atoms' moments are Hirshfeld's. Where a molecule has no bound empty level, its LUMO is a state of its box. A d band's centre is taken from 10 eV below the Fermi level to 5 eV above. The dipole is the whole cell's, and is positive where its positive end is on top.", "in_order": [{"state": "the surface before the step", "is": "a minimum", "bonded_neighbours_Å": {"Rh55": "9 Rh at 2.66 to 2.68", "Rh56": "9 Rh at 2.66 to 2.68"}, "bader_charges_e": {"Rh55": -0.05, "Rh56": -0.05}, "moments_muB": {"cell": 0.5, "Rh55": -0.46, "Rh56": -0.46}, "work_function_eV": 5.22, "d_band_centres_from_the_fermi_level_eV": {"Rh55": -1.95, "Rh56": -1.95}, "cell's_moment_by_method_muB": {"r²SCAN+rVV10": 0.5, "rev-vdW-DF2": 0.0, "RPBE": 0.0}, "dipole_e_Å": 0.01}, {"state": "the arriving gas", "is": "a molecule of H₂", "lengths_Å": {"H66–H65": 0.74}, "stiff_vibrations_per_cm": [4432], "bonded_neighbours_Å": {"H65": "H66 0.74", "H66": "H65 0.74"}, "bader_charges_e": {"H65": 0.0, "H66": 0.0}, "homo_lumo_gap_eV": {"r²SCAN+rVV10": 10.91}}, {"state": "the path's start", "is": "a minimum", "energy_eV": -0.64, "lengths_Å": {"H66–H65": 0.98, "H66–Rh55": 1.64, "H65–Rh56": 2.73}, "stiff_vibrations_per_cm": [1921, 2182], "bonded_neighbours_Å": {"Rh55": "H65 1.63, H66 1.64, 9 Rh at 2.70 to 2.77", "Rh56": "9 Rh at 2.64 to 2.70", "H65": "H66 0.98, Rh55 1.63", "H66": "H65 0.98, Rh55 1.64"}, "bader_charges_e": {"Rh55": -0.03, "Rh56": -0.04, "H65": 0.01, "H66": 0.0, "sum over the atoms from the gas": 0.01}, "moments_muB": {"cell": 0.66, "Rh55": -0.12, "Rh56": -0.45, "H65": 0.0, "H66": 0.0}, "work_function_eV": 5.03, "dipole_e_Å": 0.11, "other_bonds_since_the_reactants": "Rh55–H65 formed"}, {"state": "the saddle", "is": "a saddle", "energy_eV": -0.63, "lengths_Å": {"H66–H65": 1.15, "H66–Rh55": 1.59, "H65–Rh56": 2.65}, "imaginary_wavenumber_per_cm": 611, "stiff_vibrations_per_cm": [2031, 2051], "bonded_neighbours_Å": {"Rh55": "H66 1.59, H65 1.59, 9 Rh at 2.70 to 2.78", "Rh56": "9 Rh at 2.64 to 2.70", "H65": "Rh55 1.59", "H66": "Rh55 1.59"}, "bader_charges_e": {"Rh55": -0.05, "Rh56": -0.04, "H65": 0.0, "H66": 0.0, "sum over the atoms from the gas": 0.0}, "moments_muB": {"cell": 0.64, "Rh55": -0.11, "Rh56": -0.45, "H65": 0.0, "H66": 0.0}, "work_function_eV": 5.08, "dipole_e_Å": 0.08, "other_bonds_since_the_reactants": "Rh55–H65 formed"}, {"state": "the path's end", "is": "a minimum", "energy_eV": -1.24, "lengths_Å": {"H66–H65": 2.73, "H66–Rh55": 1.84, "H65–Rh56": 1.83}, "bonded_neighbours_Å": {"Rh55": "H65 1.83, H66 1.84, 9 Rh at 2.67 to 2.74", "Rh56": "H65 1.83, 9 Rh at 2.65 to 2.73", "H65": "Rh56 1.83, Rh55 1.83, Rh60 1.86", "H66": "Rh55 1.84, Rh54 1.84, Rh59 1.86"}, "bader_charges_e": {"Rh55": 0.07, "Rh56": 0.01, "H65": -0.19, "H66": -0.19, "sum over the atoms from the gas": -0.37}, "moments_muB": {"cell": 0.24, "Rh55": -0.35, "Rh56": -0.4, "H65": 0.0, "H66": 0.0}, "work_function_eV": 5.26, "dipole_e_Å": -0.01, "other_bonds_since_the_reactants": "Rh54–H66, Rh55–H65, Rh59–H66 and Rh60–H65 formed"}]}, "structures": {"about": "Positions in Å of the reacting groups and the atoms that hold them, with the vacuum along +z. The slab is periodic in its plane, so two bonded atoms may be printed a cell apart. The minima and saddles are r²SCAN+rVV10's.", "the path's start": "Rh54 6.71 -0.79 12.50; Rh55 5.36 1.55 12.65; Rh56 4.01 3.88 12.50; Rh59 8.06 1.55 12.50; Rh60 6.71 3.88 12.50; H65 5.11 2.04 14.19; H66 5.55 1.17 14.24", "the saddle": "Rh54 6.71 -0.79 12.50; Rh55 5.36 1.55 12.66; Rh56 4.01 3.88 12.50; Rh59 8.06 1.55 12.50; Rh60 6.71 3.88 12.50; H65 5.08 2.09 14.13; H66 5.61 1.07 14.15", "the path's end": "Rh54 6.70 -0.81 12.52; Rh55 5.33 1.53 12.55; Rh56 3.99 3.89 12.52; Rh59 8.07 1.55 12.53; Rh60 6.72 3.90 12.53; H65 5.34 3.11 13.49; H66 6.70 0.75 13.49"}, "notes_on_the_results": {"doubts": ["In r²SCAN+rVV10 this slab is slightly lower with weak magnetic moments, which are probably an artefact of the functional."]}, "run_times": ["search for the step's paths with the learned potential PET-MAD and D3(BJ) (66 atoms): 799 s on 16 vCPUs (AMD EPYC).", "first guesses at the step's saddles with the learned potential PET-MAD and D3(BJ) (66 atoms): 119 s on 16 vCPUs (Intel Xeon).", "searches for saddles and their ends with a learned potential, and not DFT, 3 runs (66 atoms): 5 to 50 s each on one shared H100.", "turning groups about their bonds, with no energies: 2 s on 4 vCPUs (AMD EPYC).", "relaxations with a learned potential, and not DFT, 2 runs (66 atoms): 10 to 23 s each on one shared H100.", "checks of the proposed structures with the learned potential PET-MAD and D3(BJ), 2 runs (66 atoms): 20 to 29 s each on 8 vCPUs (AMD EPYC, Intel Xeon).", "r²SCAN+rVV10 relaxation in our DFT code, with the learned potential PET-MAD choosing the steps, 8 runs (64 to 66 atoms): 109 to 1,280 s each on 16 vCPUs (AMD EPYC, Intel Xeon).", "r²SCAN+rVV10 single point in our DFT code, with a search for lower electronic states, 11 runs (64 to 66 atoms): 301 to 1,765 s each on 16 vCPUs (AMD EPYC, AMD EPYC 9755, Intel Xeon).", "r²SCAN+rVV10 relaxation of a molecule in our DFT code, with the learned potential PET-MAD choosing the steps (2 atoms): 11 s on 8 vCPUs (AMD EPYC).", "r²SCAN+rVV10 single point of a molecule in our DFT code, with a search for lower electronic states, 2 runs (2 atoms): 13 to 28 s each on 8 vCPUs (AMD EPYC).", "r²SCAN+rVV10 search for saddles and their ends in our DFT code, with the learned potential PET-MAD choosing the steps (66 atoms): 4,421 s on 16 vCPUs (AMD EPYC 9R45).", "search for the lowest product with the learned potential PET-MAD and D3(BJ) (66 atoms): 178 s on 16 vCPUs (AMD EPYC).", "rev-vdW-DF2 single point of a molecule in our DFT code, with a search for lower electronic states (2 atoms): 9 s on 8 vCPUs (AMD EPYC).", "RPBE single point of a molecule in our DFT code, with a search for lower electronic states (2 atoms): 5 s on 8 vCPUs (AMD EPYC).", "rev-vdW-DF2 single point in our DFT code, with a search for lower electronic states (64 atoms): 227 s on 16 vCPUs (Intel Xeon).", "RPBE single point in our DFT code, with a search for lower electronic states (64 atoms): 138 s on 16 vCPUs (AMD EPYC).", "r²SCAN+rVV10 single point in our DFT code, with a search for lower electronic states (64 atoms): 554 s on 60 vCPUs (Intel Xeon).", "rev-vdW-DF2 single points on 3 structures in our DFT code, with a search for lower electronic states (66 atoms): 2,274 s on 16 vCPUs (Intel Xeon).", "RPBE single points on 3 structures in our DFT code, with a search for lower electronic states (66 atoms): 764 s on 16 vCPUs (Intel Xeon).", "r²SCAN+rVV10 single points on 3 structures in our DFT code, with a search for lower electronic states (66 atoms): 2,578 s on 60 vCPUs (Intel Xeon).", "r²SCAN+rVV10 force constants by finite differences in our DFT code, 4 runs (64 to 66 atoms): 807 to 2,635 s each on 16 vCPUs (AMD EPYC, Intel Xeon).", "r²SCAN+rVV10 force constants by finite differences in our DFT code (2 atoms): 19 s on 8 vCPUs (AMD EPYC)."]}